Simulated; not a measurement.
{"formula": "LiFe5O8", "space_group": "P4_332", "property": "relaxed structure and formation energy", "method": {"name": "r²SCAN+U (U = 2.5 eV on Fe)", "program": "dft", "known_error": "On oxides and halides with a U in our tests, it missed measured formation enthalpies by 0.03 eV per atom and volumes by 1% on average. Its competing phases and elements may have used any of our builds. Put on one zero, their energies agreed within 0.13 meV per atom in nine of ten, but about one magnetic run in fifty ended in another state."}, "notes": ["A learned potential took the relaxation's first steps, and DFT finished it. No distortion of lower symmetry was looked for, except any that an order of spins or orbitals brings, so the crystal may be unstable against one.", "The hull is built from a list of measured and predicted phases of these elements, in the same method. Most of those were relaxed by a learned potential and then loosely by DFT, which in a few left the potential's cell as it was.", "The energies of the metals with a U, and of O₂, F₂ and Cl₂, each have a shift that is fitted to measured formation enthalpies.", "A label such as Fe1 counts that element's sites, in the structure's order.", "The formation energy is relative to bcc Li, Fe's fitted energy and O₂'s fitted energy.", "In our tests on oxides, the gap in r²SCAN with a U missed measured ones by 0.5 eV on average, and was about as often too wide as too narrow.", "r²SCAN+U can choose the wrong magnetic order, or give one to a crystal that really has none."], "structure": {"cell": {"a": 8.344}, "sites": [["Li", "4a", 0.125, 0.125, 0.125], ["Fe", "8c", 0.4979, 0.4979, 0.4979], ["Fe", "12d", 0.125, 0.6325, 0.6175], ["O", "8c", 0.3655, 0.3655, 0.3655], ["O", "24e", 0.1166, 0.1176, 0.8723]], "relaxed_in": "r²SCAN+U (U = 2.5 eV on Fe)", "before_relaxation": {"source": "a measured one from the Crystallography Open Database", "space_group": "P4_332", "cell": {"a": 8.32}, "sites": [["Li", "4a", 0.125, 0.125, 0.125], ["Fe", "8c", 0.4981, 0.4981, 0.4981], ["Fe", "12d", 0.125, 0.6326, 0.6174], ["O", "8c", 0.3651, 0.3651, 0.3651], ["O", "24e", 0.1165, 0.1169, 0.8728]]}}, "values": {"formation_energy_eV_per_atom": -1.789, "energy_above_hull_meV_per_atom": 0, "band_gap_eV": 2.13, "gap_is_direct": false, "least_direct_gap_eV": 2.49, "density_g_per_cm3": 4.74, "volume_Å3_per_atom": 10.37, "magnetic_order": "ferrimagnetic", "kind_of_order_is_decided_in_this_method": true, "net_moment_μB_per_formula_unit": 5.0, "dimensions_of_bonding": 3, "is_polar": false, "nearest_neighbours_Å": {"Fe–O": 1.88, "Li–O": 2.11}, "neighbours": {"Li": "6 O at 2.11 Å [LiO₆ octahedron, angles 86 to 94°]", "Fe1": "4 O (3 at 1.88 and 1 at 1.91 Å) [FeO₄ tetrahedron]", "Fe2": "6 O (2 at 1.97, 2 at 2.02 and 2 at 2.07 Å) [FeO₆ octahedron, angles 84 to 98°]", "O1": "4 Fe (1 at 1.91 and 3 at 2.07 Å)", "O2": "3 Fe (1 at 1.88, 1 at 1.97 and 1 at 2.02 Å) and 1 Li at 2.11 Å"}, "shortest_distances_of_other_pairs_Å": {"Li–Fe": 2.91, "Fe–Fe": 3.0}, "lowest_mixture_of_other_formulas": [{"formula": "Fe2O3", "space_group": "R-3c", "share_of_atoms": 0.714, "formation_energy_eV_per_atom": -1.703, "structure_is_from": "the Materials Project"}, {"formula": "LiFeO2", "space_group": "I4_1/amd", "share_of_atoms": 0.286, "formation_energy_eV_per_atom": -1.949, "structure_is_from": "the Materials Project"}], "energy_above_that_mixture_meV_per_atom": -16}, "measured": ["Measured at an unlisted temperature: a = 8.320 Å (Marin et al., Journal of Solid State Chemistry 113, 413, 1994; COD 1544335). The relaxed volume is 0.9% larger. In the measured cell, the relaxed fractional coordinates put every atom within 0.01 Å of its measured place.", "The measured Curie temperature is 943 K (quoted by Wakabayashi et al., Nature Communications, 2019).", "Measured: density 4.75 g/cm³ (ordered structure, x-ray).", "Measured: density 4.752 g/cm³ (inverse spinel).", "Measured on Li0.5Fe2.5O4 (alloy, spinel): optical gap 2.4 eV (absorption edge, (111) epitaxial film on Al2O3 (0001)).", "Measured on Li0.5Fe2.5O4 (alloy): optical gap 2.4 eV (absorption edge, (111) epitaxial film on sapphire).", "Measured: saturation moment per atom 0.34 μB (absolute saturation, 0 K).", "Measured: volume 10.28 Å³/atom (diffraction).", "Measured: volume 10.32 Å³/atom (diffraction)."], "notes_on_the_results": {"notes": ["Through its 6 O, Li shares edges with 6 Fe, and corners with 6 Fe. Through its 4 O, Fe1 shares corners with 3 Li and 9 Fe (Fe–O–Fe 123 to 125°). Through its 6 O, Fe2 shares edges with 2 Li and 4 Fe, and corners with 6 Fe (Fe–O–Fe 123 to 125°).", "Another structure of this formula, one from the Materials Project in space group R-3m, lies 15 meV per atom above the crystal.", "The relaxed crystal is itself among the listed phases, one from the Materials Project, and the Materials Project or the COD lists a sample in its space group.", "Occupations of the d shells' natural orbitals, out of 1 for each spin, with U = 2.5 eV on Fe: Fe1, majority 0.99 × 5 and minority 0.21 × 3, 0.13 × 2; Fe2, majority 1.00 × 3, 0.99 × 2 and minority 0.27 × 2, 0.10 × 2, 0.08.", "The band gap runs from the top of the valence bands at Γ in the majority spin to the bottom of the conduction bands at Γ in the other. The least direct gap within one spin lies at Γ."]}, "run_times": {"relaxation_and_ground_state": ["The learned potential PET-OMat, first guess at the structure, which DFT may not use (56 atoms): 12 s on 4 vCPUs (AMD EPYC).", "r²SCAN+U single point, 82 runs (spin-polarised): from 13 s to 59 s (both of those: 56 atoms, 3×3×3 k-mesh, light settings) on 16 vCPUs, summing to 44 min.", "r²SCAN+U single point, 2 runs (56 atoms, light settings): 35 s (3×3×3 k-mesh) and 60 s (16 k-points, spin-polarised) on 4 vCPUs (Intel Xeon).", "r²SCAN+U relaxation, 2 runs (56 atoms, 3×3×3 k-mesh, spin-polarised): 18 s (4 steps) and 38 s (7 steps) on 16 vCPUs (AMD EPYC).", "r²SCAN+U single point with band energies, 2 runs (56 atoms, 5×5×5 k-mesh, spin-polarised): 42 s (bands at 3 k-points) and 70 s (bands at 26 k-points) on 16 vCPUs.", "Together these used 13 vCPU-hours."]}}